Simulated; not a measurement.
{"material": "amorphous Al₀.₉Si₀.₁N₁.₀₃ on 4H-SiC", "family": "amorphous insulators on GaN and silicon carbide", "design": {"channel": "4H-SiC", "host": "Al", "guest": "Si", "share": 0.1, "nitrogen": 1}, "what": "one cell of amorphous Al₀.₉Si₀.₁N₁.₀₃", "formula": "Al59N67Si6", "method": "Quenched from the melt with the learned potential PET-MAD, which also gave the vibrations, and relaxed with its cell in r²SCAN (our DFT code). The gap with vibrations is from one snapshot, so its difference from the gap at rest is noisy. A gap is at Γ. It passes over one filled level for every 20 anions, and up to as many empty ones that are spread over fewer than ten atoms. Our DFT code is version 0.2.0, and VASP is version 6.6.1, in our patched build r10. PET-MAD gives forces in two ways, as the gradient of its energy and by a quicker direct prediction, which needn't agree with it. This cell was quenched with the gradient, and the glasses in the method's own check against measurements with the direct forces. The optical permittivity is from r²SCAN in VASP.", "check_against_measurements": {"summary": "Barriers for holes were compared with 18 photoemission values from three groups, mostly of simple oxides on GaN. A change of insulator within one group's values was 0.63 eV off, against 1.03 eV for predicting no change, but among the metal oxides alone it was hardly better than predicting no change. Barriers for electrons failed the same check (1.6 eV off, no better than no change), and oxynitrides, the interface's own dipole and the other properties are unchecked.", "properties": {"barrier for holes": {"bar": "missed, with an error in a change of 0.63 eV, where 0.5 was allowed and predicting no change gives 1.03", "least_change_taken_as_resolved": "0.65 eV"}}, "failed": {"barrier for electrons": "an error in a change of 1.63 eV, against a bar of 0.50 and 1.60 for predicting no change"}}, "known_limit": "Against 12 measured cases on GaN and SiC, ten of this method's conduction edges were within about 0.8 eV, as often high as low. MgO's was about 3 eV too low, and that of an oxide of Al and Ti 1.5 eV too high. So a change in the barrier for electrons between insulators was no better than predicting none.", "caveats": ["By our own rule, a cell is partly crystallised if its cations' strongest Bragg peak is over half a perfect crystal's. Glassy ones have 0.15 to 0.4 of it, and some lie between.", "The hybrid's gaps of these glasses can miss those of real films by about 2 eV either way. Silica's is 9.9 eV against a measured 8.9 (Afanas'ev and Stesmans, 2000), and MgO's barriers on GaN are 2.3 eV for holes and 0.1 for electrons, against a measured 1.2 and 2.8 (Supardan and colleagues, 2019)."], "quench_ps": 13.8, "partly_crystallised": false, "density_g_cm3": 3.098, "optical_permittivity_zz": 4.408, "gap_ev": {"r2scan": 3.24, "hse06": 3.999, "dielectric_dependent_pbe0": 4.548, "dielectric_dependent_pbe0_with_vibrations": 4.253}, "cations": {"Al": {"anions_around": 4.068, "median_bond_angstrom": 1.899}, "Si": {"anions_around": 4.0, "median_bond_angstrom": 1.734}}, "largest_force_left_ev_angstrom": 0.027, "structure_from_learned_potential": {"lattice_angstrom": [[11.321, 0.0, 0.0], [0.0, 11.321, 0.0], [0.0, 0.0, 11.321]], "sites_fractional": [["Al", 0.4482, 0.8844, 0.6366], ["N", 0.6385, 0.4769, 0.2805], ["Al", 0.7402, 0.9589, 0.2101], ["N", 0.7479, 0.2378, 0.2969], ["N", 0.1506, 0.4737, 0.9585], ["N", 0.3207, 0.8006, 0.1923], ["Al", 0.9241, 0.0368, 0.8094], ["N", 0.3947, 0.4126, 0.3876], ["N", 0.4857, 0.416, 0.6503], ["Al", 0.4561, 0.0511, 0.2997], ["Al", 0.1613, 0.7969, 0.2573], ["N", 0.7718, 0.9887, 0.8484], ["Al", 0.4148, 0.6657, 0.1711], ["Al", 0.2351, 0.4506, 0.385], ["Al", 0.9815, 0.9291, 0.3718], ["Al", 0.7751, 0.8701, 0.967], ["Al", 0.1248, 0.618, 0.7476], ["N", 0.3769, 0.628, 0.5717], ["N", 0.0967, 0.9558, 0.2496], ["Al", 0.2702, 0.752, 0.578], ["N", 0.6346, 0.449, 0.8851], ["Al", 0.1439, 0.3991, 0.6398], ["Al", 0.4692, 0.5174, 0.966], ["Al", 0.3996, 0.3158, 0.5276], ["Al", 0.9627, 0.5138, 0.4773], ["N", 0.6079, 0.0418, 0.2564], ["Si", 0.0005, 0.4953, 0.9493], ["Al", 0.1914, 0.9124, 0.8356], ["N", 0.6854, 0.0877, 0.5349], ["N", 0.7998, 0.66, 0.2241], ["N", 0.1867, 0.4198, 0.2237], ["Al", 0.508, 0.5145, 0.3533], ["N", 0.8405, 0.6348, 0.4737], ["N", 0.1618, 0.9546, 0.0102], ["Al", 0.1372, 0.2674, 0.1793], ["N", 0.9462, 0.9541, 0.5341], ["N", 0.7473, 0.3483, 0.5471], ["N", 0.2468, 0.5044, 0.7258], ["N", 0.0096, 0.769, 0.3607], ["Al", 0.371, 0.8216, 0.3559], ["Al", 0.0167, 0.7712, 0.8938], ["Al", 0.6805, 0.881, 0.756], ["Al", 0.4316, 0.0049, 0.8612], ["N", 0.1024, 0.7165, 0.6071], ["Si", 0.1048, 0.698, 0.45], ["Al", 0.4132, 0.2285, 0.0241], ["Al", 0.0801, 0.541, 0.2298], ["Al", 0.6686, 0.1264, 0.8817], ["N", 0.9823, 0.6145, 0.8434], ["N", 0.629, 0.2152, 0.7462], ["N", 0.483, 0.3004, 0.1535], ["N", 0.1058, 0.5561, 0.4011], ["N", 0.3347, 0.9811, 0.3772], ["N", 0.2254, 0.1956, 0.3012], ["Al", 0.0175, 0.9455, 0.1008], ["Al", 0.6414, 0.3336, 0.1957], ["Al", 0.533, 0.3431, 0.7979], ["N", 0.6569, 0.8997, 0.0776], ["Si", 0.3936, 0.5385, 0.6893], ["N", 0.1886, 0.7285, 0.8807], ["N", 0.7457, 0.4237, 0.0943], ["Al", 0.8969, 0.1673, 0.0358], ["N", 0.7387, 0.5715, 0.6948], ["Al", 0.7659, 0.543, 0.3537], ["N", 0.7335, 0.8189, 0.6127], ["Al", 0.6447, 0.4609, 0.5983], ["Al", 0.9325, 0.6819, 0.1224], ["Al", 0.3188, 0.0921, 0.4895], ["N", 0.9658, 0.1925, 0.4186], ["Al", 0.8892, 0.513, 0.742], ["Al", 0.68, 0.5711, 0.1474], ["N", 0.0064, 0.1356, 0.9177], ["N", 0.4708, 0.1865, 0.398], ["Al", 0.1979, 0.6322, 0.0204], ["N", 0.23, 0.771, 0.4195], ["N", 0.9104, 0.1638, 0.6932], ["N", 0.7595, 0.2242, 0.9703], ["N", 0.8099, 0.9061, 0.3501], ["N", 0.4588, 0.6118, 0.8145], ["N", 0.9733, 0.2611, 0.1548], ["N", 0.163, 0.1067, 0.5572], ["N", 0.3386, 0.5613, 0.0674], ["Al", 0.9909, 0.26, 0.8058], ["N", 0.9245, 0.816, 0.023], ["Al", 0.8505, 0.7482, 0.35], ["Al", 0.8962, 0.1615, 0.262], ["Al", 0.8883, 0.4011, 0.1765], ["Al", 0.2429, 0.1556, 0.6993], ["N", 0.4191, 0.8565, 0.948], ["N", 0.2152, 0.3443, 0.508], ["N", 0.4021, 0.3622, 0.9055], ["N", 0.5534, 0.6385, 0.0705], ["N", 0.1028, 0.6853, 0.1505], ["Al", 0.6382, 0.6085, 0.8227], ["Al", 0.0126, 0.8503, 0.6347], ["N", 0.6752, 0.7617, 0.8737], ["Al", 0.7568, 0.2124, 0.6371], ["N", 0.5189, 0.1083, 0.9574], ["N", 0.878, 0.0395, 0.1457], ["Al", 0.1714, 0.1168, 0.9553], ["N", 0.477, 0.831, 0.4927], ["N", 0.9006, 0.3987, 0.8729], ["N", 0.962, 0.5208, 0.0934], ["Al", 0.2392, 0.0394, 0.2554], ["Al", 0.3145, 0.9076, 0.0707], ["N", 0.8968, 0.4411, 0.3403], ["N", 0.1513, 0.2838, 0.7607], ["Al", 0.2447, 0.3877, 0.8495], ["N", 0.3113, 0.8405, 0.7096], ["N", 0.999, 0.4713, 0.6301], ["Al", 0.1334, 0.2225, 0.4358], ["N", 0.2724, 0.0607, 0.8306], ["Si", 0.7537, 0.3728, 0.9511], ["Si", 0.4869, 0.6835, 0.4839], ["Al", 0.9944, 0.1055, 0.5626], ["Al", 0.2616, 0.4167, 0.0762], ["Al", 0.7732, 0.9446, 0.5098], ["Al", 0.5502, 0.1122, 0.6448], ["N", 0.3796, 0.041, 0.1486], ["Al", 0.3927, 0.2814, 0.2872], ["Si", 0.7357, 0.6725, 0.5771], ["Al", 0.567, 0.7858, 0.9985], ["N", 0.3923, 0.1666, 0.6193], ["N", 0.6129, 0.6001, 0.504], ["Al", 0.5451, 0.0261, 0.0988], ["Al", 0.6375, 0.1483, 0.3833], ["N", 0.2371, 0.2454, 0.0436], ["N", 0.0253, 0.9003, 0.7858], ["N", 0.4525, 0.6632, 0.3331], ["Al", 0.3559, 0.745, 0.8404], ["N", 0.5375, 0.9712, 0.7328], ["Al", 0.8355, 0.3092, 0.4184]]}, "structure_after_r2scan": {"lattice_angstrom": [[10.898, 0.362, -0.068], [0.362, 11.809, -0.212], [-0.068, -0.212, 11.254]], "sites_fractional": [["Al", 0.4402, 0.8828, 0.6306], ["N", 0.6274, 0.4849, 0.2739], ["Al", 0.7459, 0.9656, 0.2085], ["N", 0.736, 0.2468, 0.3027], ["N", 0.1626, 0.4724, 0.9654], ["N", 0.3277, 0.8028, 0.1929], ["Al", 0.9255, 0.0372, 0.8127], ["N", 0.393, 0.4026, 0.3912], ["N", 0.489, 0.4188, 0.6484], ["Al", 0.4589, 0.0428, 0.3047], ["Al", 0.1643, 0.7907, 0.2517], ["N", 0.7706, 0.9915, 0.8551], ["Al", 0.4234, 0.6702, 0.1668], ["Al", 0.2283, 0.4426, 0.3876], ["Al", 0.9813, 0.9191, 0.3689], ["Al", 0.7795, 0.8732, 0.9674], ["Al", 0.1023, 0.6021, 0.7201], ["N", 0.3731, 0.6246, 0.5719], ["N", 0.0981, 0.9468, 0.2525], ["Al", 0.2577, 0.7487, 0.5818], ["N", 0.6381, 0.4553, 0.8804], ["Al", 0.1418, 0.3927, 0.6398], ["Al", 0.4788, 0.5206, 0.9595], ["Al", 0.4011, 0.3142, 0.5286], ["Al", 0.9649, 0.5195, 0.4723], ["N", 0.6113, 0.0537, 0.2537], ["Si", 0.0069, 0.497, 0.9559], ["Al", 0.1866, 0.9156, 0.83], ["N", 0.6831, 0.0903, 0.5342], ["N", 0.7917, 0.658, 0.2271], ["N", 0.1971, 0.4098, 0.2219], ["Al", 0.475, 0.5014, 0.3185], ["N", 0.8493, 0.6451, 0.4724], ["N", 0.1623, 0.9593, 0.0075], ["Al", 0.1417, 0.2673, 0.1718], ["N", 0.9521, 0.9554, 0.5304], ["N", 0.7486, 0.3452, 0.5649], ["N", 0.2441, 0.4983, 0.722], ["N", 0.0051, 0.7645, 0.3396], ["Al", 0.3704, 0.8207, 0.3634], ["Al", 0.0256, 0.7658, 0.8975], ["Al", 0.6858, 0.8851, 0.7576], ["Al", 0.4311, 0.0016, 0.8603], ["N", 0.0871, 0.7155, 0.5998], ["Si", 0.0985, 0.6986, 0.44], ["Al", 0.4185, 0.2336, 0.0129], ["Al", 0.0988, 0.5409, 0.2168], ["Al", 0.6686, 0.13, 0.8872], ["N", 0.983, 0.6106, 0.8508], ["N", 0.6274, 0.2104, 0.7511], ["N", 0.47, 0.3089, 0.1536], ["N", 0.1057, 0.559, 0.3909], ["N", 0.3433, 0.9786, 0.3897], ["N", 0.217, 0.1883, 0.297], ["Al", 0.0194, 0.9475, 0.1014], ["Al", 0.6389, 0.3414, 0.1955], ["Al", 0.5388, 0.3464, 0.7926], ["N", 0.659, 0.9018, 0.08], ["Si", 0.3901, 0.538, 0.6874], ["N", 0.1958, 0.7255, 0.8878], ["N", 0.7466, 0.4243, 0.096], ["Al", 0.8977, 0.1719, 0.0395], ["N", 0.7402, 0.5791, 0.6978], ["Al", 0.7466, 0.5544, 0.3642], ["N", 0.7705, 0.8216, 0.6212], ["Al", 0.6469, 0.4679, 0.6005], ["Al", 0.9365, 0.6857, 0.1326], ["Al", 0.3264, 0.1028, 0.4892], ["N", 0.9569, 0.193, 0.4223], ["Al", 0.8879, 0.511, 0.7504], ["Al", 0.6807, 0.571, 0.1461], ["N", 0.0083, 0.1375, 0.9189], ["N", 0.4583, 0.1822, 0.3999], ["Al", 0.2113, 0.6236, 0.0135], ["N", 0.2232, 0.7738, 0.4213], ["N", 0.9128, 0.1574, 0.6968], ["N", 0.7578, 0.233, 0.9683], ["N", 0.8045, 0.9042, 0.3483], ["N", 0.4565, 0.6119, 0.8138], ["N", 0.9707, 0.2646, 0.159], ["N", 0.1658, 0.1144, 0.5538], ["N", 0.3557, 0.5529, 0.0767], ["Al", 0.9918, 0.2548, 0.8105], ["N", 0.9307, 0.8159, 0.0319], ["Al", 0.841, 0.7492, 0.3482], ["Al", 0.8929, 0.1704, 0.2645], ["Al", 0.8922, 0.4087, 0.1854], ["Al", 0.2422, 0.1575, 0.7002], ["N", 0.4213, 0.861, 0.9434], ["N", 0.2051, 0.3407, 0.5019], ["N", 0.4085, 0.3632, 0.9045], ["N", 0.5618, 0.6484, 0.0583], ["N", 0.1166, 0.6762, 0.1452], ["Al", 0.6381, 0.6175, 0.8271], ["Al", 0.9718, 0.8407, 0.6369], ["N", 0.6794, 0.7688, 0.8687], ["Al", 0.7556, 0.2098, 0.6403], ["N", 0.5166, 0.1047, 0.9594], ["N", 0.8788, 0.0497, 0.1468], ["Al", 0.1767, 0.1133, 0.9581], ["N", 0.4848, 0.8113, 0.4956], ["N", 0.9064, 0.4003, 0.8762], ["N", 0.9647, 0.5219, 0.1024], ["Al", 0.2358, 0.0326, 0.2637], ["Al", 0.3159, 0.905, 0.0718], ["N", 0.8811, 0.4407, 0.3535], ["N", 0.1499, 0.2884, 0.7609], ["Al", 0.2473, 0.3896, 0.8469], ["N", 0.3063, 0.8384, 0.7089], ["N", 0.0024, 0.4881, 0.6312], ["Al", 0.1246, 0.2217, 0.4341], ["N", 0.2674, 0.0567, 0.8234], ["Si", 0.7577, 0.3755, 0.9517], ["Si", 0.4849, 0.6687, 0.48], ["Al", 0.9968, 0.1009, 0.5595], ["Al", 0.2878, 0.41, 0.0805], ["Al", 0.7765, 0.9511, 0.507], ["Al", 0.5499, 0.1101, 0.6493], ["N", 0.378, 0.0277, 0.1579], ["Al", 0.3796, 0.2728, 0.2855], ["Si", 0.7462, 0.6764, 0.5824], ["Al", 0.5726, 0.792, 0.9991], ["N", 0.3931, 0.1774, 0.6242], ["N", 0.628, 0.6009, 0.5022], ["Al", 0.54, 0.0261, 0.1002], ["Al", 0.6337, 0.1543, 0.3825], ["N", 0.2434, 0.2402, 0.0372], ["N", 0.0175, 0.8927, 0.788], ["N", 0.4411, 0.6521, 0.3315], ["Al", 0.355, 0.7475, 0.8394], ["N", 0.5344, 0.9698, 0.7238], ["Al", 0.8273, 0.3156, 0.4259]]}, "run_times": ["r²SCAN and HSE06 on the channel's crystal in our DFT code (8 atoms): 8 s on 16 vCPUs (Intel Xeon).", "melt and quench of the insulator on the channel with PET-MAD, 10 runs (308 atoms): 594 to 1,898 s each on 16 vCPUs (AMD EPYC, Intel Xeon).", "r²SCAN relaxation of the stack in our DFT code, 10 runs (404 atoms): 124 to 900 s each on 16 vCPUs (AMD EPYC, Intel Xeon).", "melt, quench and vibrations of the glass with PET-MAD, on its energy's gradient, 6 runs (132 atoms): 6,051 to 6,151 s each on 4 vCPUs (AMD EPYC).", "r²SCAN relaxation of the glass in our DFT code, 6 runs (132 atoms): 72 to 266 s each on 16 vCPUs (AMD EPYC, Intel Xeon).", "levels of the glass in our DFT code, once with HSE06 and twice with dielectric-dependent PBE0, 6 runs (132 atoms): 98 to 280 s each on 16 vCPUs (AMD EPYC, Intel Xeon)."]}